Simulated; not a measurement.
{"property": "adsorption energy", "adsorbate": "HBr", "adsorbate_name": "hydrogen bromide", "adsorbate_formula": "HBr", "surface": "bare anatase TiO₂(101)", "series": ["Adsorption of the hydrides of Ge, As, Se and Br on bare anatase TiO₂(101), changing the element", "Adsorption of the hydrogen halides on bare anatase TiO₂(101), changing the halogen", "Adsorption of HBr on bare oxides, changing the oxide", "Adsorption of HBr on bare TiO₂ and SrTiO₃, changing the form and face"], "definition": "The energy of the slab with one adsorbate, less those of the relaxed clean slab and the free adsorbate, so that a negative one means binding. It has no zero-point, thermal or spin–orbit term.", "method": "Plane-wave PAW DFT in our DFT code, with a dipole correction and Gaussian smearing of 0.01 eV, extrapolated to none. r²SCAN+rVV10 relaxed the slabs at a cutoff of 570 eV with the Γ point. rev-vdW-DF2, RPBE-D3, HSE06-D3 and ωB97M-V are self-consistent single points on those structures, at 510 eV (570 for ωB97M-V). D3 is the dftd3 library's, with zero damping for RPBE and Becke–Johnson damping for HSE06. VASP 6.6.1 repeated the main single points at 600 eV, from two starts of the spins and with a free moment. The free adsorbate is in a box, at Γ. Our DFT code's cutoffs are the middle of a smooth edge, and its single points have its search for lower electronic states. The slab's runs have no spin, and that with the adsorbate was tested for a magnetic state.", "slab": "The slab was cut from the bulk crystal, with 4 corrugated layers, of which the lowest is held. Its back is bare and relaxed. Its cell has 96 O and 48 Ti, and one adsorbate on one side, which is 0.86 per nm².", "search": "The learned potential PET-MAD with D3 proposed poses from 80 starts and 24 further moves, and a second search proposed other sites for a product. DFT took a few steps in 16 trials, and went on to relax 10. The search was for the whole molecule, and didn't look for its reactions, whose products may lie much lower. Starts were put in contact, so a barrier may lie between the gas and a structure here.", "known_errors": "Against 25 measured energies of small molecules on bare MgO, TiO₂ and ZnO, r²SCAN+rVV10 passed our check. It missed them by 0.12 eV on average (20% of their mean), always binding too strongly, and changes between like cases by 0.08 eV (23%). The other methods' errors in the energies were 9% in rev-vdW-DF2, 17% in RPBE-D3, 24% in HSE06-D3 and 19% in ωB97M-V. None of those adsorbates had Br, so this case counts as unchecked. In 76 adsorptions of molecules on silicon and, less often, its oxide and nitride, mostly weak ones, the mean differences from our values corrected to CCSD(T) were 8% (0.05 eV) for r²SCAN+rVV10, 10% for rev-vdW-DF2, 12% for ωB97M-V, 15% for RPBE-D3 and 17% for HSE06-D3. In 70 random cases, two searches that were at least as thorough as this one differed by over 0.05 eV in five (by up to 1.2 eV, or about 50%), and in a sixth only one of them found a minimum with the molecule whole. So a lower structure is missed in a few per cent or more. In 25 cases, 1.3 to 2 times the area moved the energy by 0.02 eV on average (1%), and 0.19 at most. In 27 cases on nine crystalline faces, a slab half as thick again moved it by 0.01 eV on average (1%) and 0.08 at most, but on rutile TiO₂(110) the thickness moved it by up to 0.3 eV (12%).", "adsorption_energy_eV": {"r²SCAN+rVV10": -0.44, "rev-vdW-DF2": -0.35, "RPBE-D3": -0.32, "HSE06-D3": -0.48, "ωB97M-V": -0.43, "r²SCAN+rVV10 in VASP": -0.43}, "agreement": "The 5 functionals agree on the sign. They span 0.16 eV, or 36% of r²SCAN+rVV10's value.", "lower_product_from_another_start": {"about": "So in r²SCAN+rVV10 the whole adsorbate is at best metastable. The barrier to this wasn't calculated and may be high, and other products may lie lower.", "binding": "It is split into Br (bonded to the surface's Ti) and H (bonded to the surface's O). Within the adsorbate 1 Br–H bond opened.", "energy_from_the_same_zero_eV": {"r²SCAN+rVV10": -1.14, "rev-vdW-DF2": -0.95, "RPBE-D3": -0.92, "HSE06-D3": -1.19, "ωB97M-V": -1.07}}, "in_r²SCAN+rVV10": {"geometry": {"about": "A bond here is a distance within 0.4 Å of the sum of two covalent radii, or 0.3 Å with H.", "binding": "Its Br is bonded to 1 Ti of the surface.", "bonds_to_the_surface": {"adsorbate Br to surface Ti (which had bonds to 5 O)": {"ang": [3.02], "bond_index_ICOBI": [0.17]}}, "height_of_its_lowest_Br_over_the_outermost_O_ang": 1.99, "its_most_changed_bonds_free_and_adsorbed_ang": {"Br–H": [[1.418, 1.424]]}, "largest_move_in_the_slab_but_for_H_ang": {"Ti": 0.05}, "shortest_distance_to_its_periodic_images_ang": 8.88}, "parts_of_the_energy_eV": {"straining_the_slab": 0.04, "straining_the_adsorbate": 0.0, "joining_the_two_in_those_shapes": -0.48}, "rVV10's_term_within_the_whole_eV": -0.15, "bader_charges_e": {"net_on_the_adsorbate's_atoms": 0.05, "at_its_closest_bonds_before_and_after": {"adsorbate Br": [-0.13, -0.12], "surface Ti (which had bonds to 5 O)": [2.29, 2.3]}}, "dipole_of_the_free_adsorbate_debye": 0.83, "shift_of_the_vacuum_level_on_adsorption_eV": -0.35, "vibrations": {"about": "Harmonic and unscaled. The slab is fixed but for atoms bonded to the adsorbate (unless 6.5 or more times as heavy as their partner), so some modes are partly the slab's. The zero-point change is with all of it fixed. The adsorbed list has only modes with over 12% of their kinetic energy on the adsorbate, so it may lack the Br–Ti stretching against the surface, in which mostly the slab's lighter atom moves. Modes against the surface are rough, and those under 100 cm⁻¹ aren't listed.", "free_per_cm": [2640], "adsorbed_per_cm": [2598, 362, 292, 125], "change_of_zero_point_energy_on_adsorption_eV": 0.03}, "structure": {"about": "In Å, from the slab's nearest atom, with z along the outward normal.", "cell_ang": [[11.325, 0.0, 0.0], [0.0, 10.247, 0.0], [0.0, 0.0, 30.0]], "adsorbate": ["Br 0.00 -2.71 1.97", "H -0.02 -1.34 2.35"], "nearest_atoms_of_the_slab": ["O 0.00 0.00 0.00", "Ti 0.00 -1.63 -0.85", "O -1.90 -2.11 -0.72", "O 1.90 -2.11 -0.72", "O 0.00 -3.56 -1.45", "O -1.88 -5.13 -0.04", "O 1.88 -5.13 -0.04", "Ti -1.89 -3.96 -1.46", "Ti 1.89 -3.96 -1.46", "Ti 0.00 1.15 -1.43"]}}, "orbital_levels_from_the_vacuum_eV": {"about": "A thin slab's edges differ from a thick crystal's, and may be those of either face. An empty level within 1.2 eV of the vacuum is left out.", "r²SCAN+rVV10": {"clean_slab_over_the_whole_zone": {"highest_filled": -7.73, "lowest_empty": -4.96}, "free_adsorbate": {"highest_filled": -7.74}, "clean_slab_on_the_mesh": {"highest_filled": -7.85, "lowest_empty": -4.96}, "with_the_adsorbate_on_the_mesh": {"highest_filled": -7.5, "lowest_empty": -4.62, "shares_of_those_on_the_adsorbate": [0.0, 0.0]}}, "HSE06": {"clean_slab_over_the_whole_zone": {"highest_filled": -8.46, "lowest_empty": -4.55}, "free_adsorbate": {"highest_filled": -8.37}, "clean_slab_on_the_mesh": {"highest_filled": -8.58, "lowest_empty": -4.55}, "with_the_adsorbate_on_the_mesh": {"highest_filled": -8.23, "lowest_empty": -4.21, "shares_of_those_on_the_adsorbate": [0.0, 0.0]}}}, "runs_below": "They are those on the slab with its adsorbate, and any that ran out of memory. The references' had like inputs, and are left out with their warnings. The first steps were stopped after six on purpose, which our DFT code can call a failure.", "run_times": ["search for poses with the learned potential PET-MAD-S 1.6.0 and D3 (146 atoms): 950 s on 16 vCPUs (AMD EPYC).", "r²SCAN+rVV10 first steps from several poses in our DFT code, 5 runs (146 atoms): 260 to 464 s each on 8 vCPUs (AMD EPYC).", "r²SCAN+rVV10 relaxation in our DFT code, 10 runs (146 atoms): 121 to 464 s each on 8 vCPUs (AMD EPYC, Intel Xeon).", "relaxations with a learned potential, and not DFT (146 atoms): 18 s on one shared H100.", "r²SCAN+rVV10 forces at displaced structures, for vibrations, in our DFT code (146 atoms): 743 s on 8 vCPUs (AMD EPYC).", "r²SCAN+rVV10 single point in our DFT code, 2 runs (146 atoms): 247 to 465 s each on 8 vCPUs (AMD EPYC, Intel Xeon).", "rev-vdW-DF2 and RPBE single points in our DFT code, 2 runs (146 atoms): 67 to 72 s each on 8 vCPUs (AMD EPYC).", "HSE06 single point in our DFT code, 2 runs (146 atoms): 14 to 15 s each on one H200.", "ωB97M-V single point in our DFT code, 2 runs (146 atoms): 32 s each on one H200."]}